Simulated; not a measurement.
{"formula": "TiMoGe", "space_group": "Pmmn", "property": "relaxed structure and formation energy", "method": {"name": "r²SCAN", "program": "dft", "known_error": "On alloys and other crystals with few anions or none in our tests, it missed measured formation enthalpies by 0.05 eV per atom and volumes by 1.5% on average. Its competing phases and elements may have used any of our builds. Put on one zero, their energies agreed within 0.13 meV per atom in nine of ten, but about one magnetic run in fifty ended in another state."}, "notes": ["A learned potential took the relaxation's first steps, and DFT finished it. No distortion of lower symmetry was looked for, except any that an order of spins or orbitals brings, so the crystal may be unstable against one.", "The hull is built from a list of measured and predicted phases of these elements, in the same method. Most of those were relaxed by a learned potential and then loosely by DFT, which in a few left the potential's cell as it was.", "In our tests the cohesive energies of 22 transition metals missed by 0.4 eV per atom on average, and a compound carries its elements' errors in proportion.", "The states at the Fermi level are averaged over about 0.1 eV.", "The formation energy is relative to ω-Ti (lower in r²SCAN than its usual form), bcc Mo and diamond Ge."], "structure": {"origin_choice": 2, "cell": {"a": 3.303, "b": 4.11, "c": 7.011}, "sites": [["Ti", "2a", 0.25, 0.25, 0.1503], ["Mo", "2b", 0.25, 0.75, 0.5133], ["Ge", "2a", 0.25, 0.25, 0.7806]], "relaxed_in": "r²SCAN", "before_relaxation": {"source": "a calculated one from the Alexandria database", "space_group": "Pmmn", "origin_choice": 2, "cell": {"a": 3.321, "b": 4.139, "c": 7.041}, "sites": [["Ti", "2a", 0.25, 0.25, 0.1511], ["Mo", "2b", 0.25, 0.75, 0.513], ["Ge", "2a", 0.25, 0.25, 0.7812]]}}, "values": {"formation_energy_eV_per_atom": -0.458, "energy_above_hull_meV_per_atom": 50, "cohesive_energy_eV_per_atom": 5.19, "band_gap_eV": 0.0, "states_at_fermi_level_per_eV_per_atom": 0.57, "unenhanced_sommerfeld_coefficient_mJ_per_K2_per_mol_of_atoms": 1.35, "density_g_per_cm3": 7.55, "volume_Å3_per_atom": 15.86, "magnetic_order": "none", "dimensions_of_bonding": 3, "is_polar": false, "nearest_neighbours_Å": {"Ti–Ge": 2.59, "Mo–Ge": 2.64}, "neighbours": {"Ti": "5 Ge (1 at 2.59 and 4 at 2.68 Å), 4 Mo (2 at 2.88 and 2 at 3.27 Å) and 6 Ti (2 at 3.30 and 4 at 3.37 Å)", "Mo": "4 Ge (2 at 2.64 and 2 at 2.78 Å), 6 Mo (4 at 2.64 and 2 at 3.30 Å) and 4 Ti (2 at 2.88 and 2 at 3.27 Å)", "Ge": "5 Ti (1 at 2.59 and 4 at 2.68 Å) and 4 Mo (2 at 2.64 and 2 at 2.78 Å)"}, "shortest_distances_of_other_pairs_Å": {"Ge–Ge": 3.3}, "lowest_mixture_of_other_formulas": [{"formula": "Ti4MoGe3", "space_group": "I4/mcm", "share_of_atoms": 0.381, "formation_energy_eV_per_atom": -0.658, "structure_is_from": "Alexandria"}, {"formula": "TiMo5Ge2", "space_group": "P-4m2", "share_of_atoms": 0.381, "formation_energy_eV_per_atom": -0.293, "structure_is_by_analogy": true}, {"formula": "Ti2MoGe2", "space_group": "P4/mbm", "share_of_atoms": 0.238, "formation_energy_eV_per_atom": -0.593, "structure_is_from": "OQMD"}], "energy_above_that_mixture_meV_per_atom": 45}, "notes_on_the_results": {"notes": ["The crystal lies 50 meV per atom above another structure of this formula, one built by analogy with a form of HfMoGe, in space group Pnma. That structure has a formation energy of −0.508 eV per atom and 15.8 Å³ per atom, and is listed with 12 atoms in its primitive cell. On its own mesh of k-points, that structure's gap is zero in r²SCAN.", "No lower state came from starting with parallel or opposed spins."]}, "run_times": {"relaxation_and_ground_state": ["The learned potential PET-MAD, first guess at the structure, which DFT may not use (6 atoms): 11 s on 4 vCPUs (AMD EPYC).", "r²SCAN single point, 10 runs: from 7 s (6 atoms, 378 k-points, light settings) to 22 s (12 atoms, 168 k-points, spin-polarised, light settings) on 4 vCPUs (Intel Xeon), summing to 2.3 min.", "r²SCAN single point, 3 runs (12 atoms, spin-polarised, light settings): from 11 s (168 k-points) to 14 s (189 k-points) on 16 vCPUs, summing to 36 s.", "r²SCAN relaxation (6 atoms, 392 k-points, 6 steps): 16 s on 4 vCPUs (Intel Xeon).", "r²SCAN single point with band energies (6 atoms, 448 k-points, bands at 382 k-points): 8 s on 16 vCPUs (AMD EPYC).", "Together these used 23 vCPU-minutes."]}}